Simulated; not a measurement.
{"formula": "Ce3MnAlS7", "space_group": "P6_3", "property": "magnetic ground state among collinear orders", "method": {"name": "r²SCAN", "program": "dft", "known_error": "On compounds of Ce, Yb and the actinides in our tests, it told rightly whether a magnet has a net moment or is an antiferromagnet in 29 of 41, and gave moments to 30 of 43 that have no magnetic order. Its competing phases and elements may have used any of our builds. Put on one zero, their energies agreed within 0.13 meV per atom in nine of ten, but about one magnetic run in fifty ended in another state."}, "notes": ["The moments are spins alone, and a site's is that within a sphere whose radius is about 0.4 of its atom's shortest bond.", "r²SCAN leaves the 4f electron of trivalent Ce at the Fermi level, which can make an insulator a metal. A partly filled 4f shell has several states in r²SCAN, and a calculation can end in one that is up to 0.1 eV per atom above the lowest.", "The moment on Ce is the spin alone, without the orbital moment, which opposes the spin and is usually larger."], "caution": "Some of these results are doubtful; see the notes after them.", "structure": {"cell": {"a": 10.122, "c": 6.081}, "sites": [["Ce", "6c", 0.1423, 0.3756, 0], ["Mn", "2a", 0, 0, 0.2905], ["Al", "2b", "1/3", "2/3", 0.4198], ["S", "2b", "1/3", "2/3", 0.7852], ["S", "6c", 0.0911, 0.2353, 0.5498], ["S", "6c", 0.1003, 0.5808, 0.2728]], "relaxed_in": "r²SCAN", "starting_structure": "a calculated one from the Open Quantum Materials Database"}, "values": {"magnetic_order": "antiferromagnetic", "kind_of_order_is_decided_in_this_method": true, "net_moment_μB_per_formula_unit": 0.0, "site_moments_μB": {"Ce": [0.99, -0.99], "Mn": [4.21, -4.21]}, "list_of_orders": [{"order": "the ground state's order (spins opposed in all of the Mn–Mn pairs at 3.06 Å, none of the Ce–Ce pairs at 4.48 Å and all at 4.52 Å)", "energy_meV_per_magnetic_atom": -27}, {"order": "spins opposed in all of the Mn–Mn pairs at 3.06 Å, 1/3 of the Ce–Ce pairs at 4.48 Å and 2/3 at 4.52 Å", "energy_meV_per_magnetic_atom": -26}, {"order": "spins opposed in all of the Mn–Mn pairs at 3.06 Å, 1/3 of the Ce–Ce pairs at 4.48 Å and 1/3 at 4.52 Å", "energy_meV_per_magnetic_atom": -25}, {"order": "Ce opposed to Mn", "energy_meV_per_magnetic_atom": -0.7}, {"order": "parallel spins", "energy_meV_per_magnetic_atom": 0}]}, "ground_state": {"method": "r²SCAN", "program": "dft", "energy_above_hull_meV_per_atom": 0}, "notes_on_the_results": {"notes": ["By their coarse meshes of k-points, the list's energies can be several meV off.", "Mn spins are opposed in all of the Mn–Mn pairs at 3.04 Å. Ce spins are opposed in 2/3 of the Ce–Ce pairs at 4.50 Å and in all at 5.58 Å. The spins form (001) layers 1.3 to 1.8 Å apart, two up and two down.", "This is the lowest state found from 28 collinear starts. The list's distances and energies, per Ce or Mn atom, are from rougher runs with fewer k-points, on the structure relaxed from parallel spins. With the two compared states relaxed and with the full k-points, this state lies 28 meV per Ce or Mn atom below parallel spins. The list leaves out further states, from −25 up.", "Beside the open 4f shell of trivalent Ce, the gap in r²SCAN usually opens at the 4f levels, and one of this size was typically a third of HSE06's in our tests."]}}